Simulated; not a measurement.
{"title": "A matched pair for the selective deposition of Ru: RuCp₂, with aniline as the inhibitor, on TiN(100) and on Si₃N₄", "precursor": "RuCp₂ [bis(cyclopentadienyl)ruthenium]", "inhibitor": "aniline", "co-reactant": "H₂ [hydrogen]", "series": ["Selective deposition: each precursor, after aniline, on two surfaces. The first is bare TiN(100), and the second is amorphous Si₃N₄ with 4.3 NH₂ and 4.3 NH per nm²", "Selective deposition: RuCp₂ [bis(cyclopentadienyl)ruthenium], after each inhibitor, on two surfaces. The first is bare TiN(100), and the second is amorphous Si₃N₄ with 4.3 NH₂ and 4.3 NH per nm²"], "method": "Plane-wave PAW DFT, on periodic slabs. Learned potentials quenched any glass and proposed the poses and paths, and r²SCAN+rVV10 refined the lowest, so it gives the structures, bond lengths and charges. The other functionals' energies are single points on those structures, with hybrids only where the slab has a gap. A lower pose or path may exist, and only a few sorts of first reaction were searched. On a layer those were up to three sorts at what is left of the surface, and one attack on the inhibitor.", "known_errors": "Such calculations failed our test of whether they predict a measured selectivity. A kinetic rule, which we fixed beforehand, turned their energies into a call of growth on one surface, on the other, or with no selectivity. It was right for 22 of 50 published cases (44%), where always saying “no selectivity” is right for 25. Of the 25 selective cases it got 6 and had 3 backwards, and it called 9 of the other 25 selective. Where all the functionals agreed it was right for 19 of 38. On 24 further cases it got 11, as does that same guess. This tests the slabs, the energies and that rule together, and says nothing of any one energy's accuracy. The simpler comparisons of rates that are given here weren't tested themselves, and neither they nor the methods' agreement should be read as a forecast of whether or where a film grows. Each surface is one small, ideal patch, which is taken to stay as it is. A rate is that of the most reactive site that was found, however scarce, so a face with few such sites can seem as reactive as one with many. Steps, grain boundaries, dirt, later reactions, the precursor's decomposition in the gas and the growth of nuclei are left out, so a ratio of first steps' rates isn't a film's selectivity. This method's transition states missed our check against measurements: r²SCAN+rVV10 put 18 of 19, mostly of small molecules on silicon and metals, lower against the gas than experiments do, and was off by 0.38 eV on average (76% of their mean size, or 3.7 decades in a rate at 250 °C), and rev-vdW-DF2 by 0.30 eV (59%). A second check judged r²SCAN+rVV10's mean errors by pass marks that we fixed beforehand. Its measurements are mostly of small molecules, and its desorptions mostly of weakly bound ones, near 200 K. The 55 free-energy barriers to desorption from metals were 22% off, mostly too high, which passes, but is no better than guessing one value for all (rev-vdW-DF2 was 30% off, mostly too low, and misses). Without Au and Ag r²SCAN+rVV10's error is 32%, which would miss. The 31 on bare oxides and graphite were 18% off, which passes (rev-vdW-DF2 was 29% off, and misses). The 20 prefactors of desorption were 1.5 decades off, mostly too high, which only just passes, but is no better than guessing one value for all. The 16 free-energy barriers to a first reaction on metals were 26% off, mostly too low, which misses (rev-vdW-DF2 was 26% off, mostly too low, and misses). The 14 free-energy barriers to a layer's decomposition on metals were 51% off, mostly too high, which misses, and is no better than guessing one value for all (rev-vdW-DF2 was 50% off, and misses). The worst was four times too high, in a perfect layer that left its fragments no free site, and 3 more layers gave no value. The 10 chances that a precursor reacts at a collision were 4.2 decades off, too high in 8, which misses, and is no better than guessing one value for all (rev-vdW-DF2 was 4.0 decades off, too high in 8, and misses). About half of those references are our estimates from the dose that saturates a face, whereas the calculation is for its best site. The 12 chances that H₂ or CH₄ reacts at a collision with a metal were 1.6 decades off, too high in 12, which passes (rev-vdW-DF2 was 1.0 decades off, too high in 10, and passes). The 43 full layers' densities were 27% off, which misses. On metals the outcome was right for 42 of 43 molecules that react on heating, and 18 of 27 that leave whole, which misses. Another 5 of its slowest cases hadn't ended. No rate was checked for a precursor of Mo, Ru or Hf, on a native oxide, or for any precursor on a layer. The Si₃N₄ slab isn't in its lowest form. The values here count from the slab as it was prepared, unless they say otherwise.", "definitions": "Energies are electronic ones, in eV, with no zero-point term. A binding energy, a top and a reaction energy count from the surface and the molecule apart, and are negative where they lie lower. A reaction's top is its highest saddle, or what stands in for one, and its products may lie higher still. Its barrier is that top above the whole molecule's bound state, as it's given. No barrier was searched between that state and the gas or a path's start, so the desorption barrier is taken as the binding's size. A reaction's values are those of the site where its path was followed, and its product may lie lower at another. A table of the fastest reaction's rates takes each method's own fastest at each temperature. But on a layer each reaction's way in from the gas was followed too, and gives the top where it's the harder step. A layer's loss counts from the intact layer, with any co-reactant apart. It's that of one of the better-held molecules, so a weaker one may go sooner, and the last ones later. A method that has no value for it is given r²SCAN+rVV10's in the fates. Those and the uptakes are a freshly dosed layer's, before any co-reactant. A star marks what is bound to the surface, and ·H a molecule or ligand that has taken up a hydrogen.", "rates": {"about": "Rates are by transition-state theory, from each named method's energies on r²SCAN+rVV10's structures, with a value for each temperature. The spread is the range of the methods' logarithms. rev-vdW-DF2 and optB88-vdW are close kin, so their agreement shows little. Gases are ideal, with their translation, rigid rotation, symmetry number and spin. Calculated vibrations are r²SCAN+rVV10's harmonic ones, of the whole molecule and of the surface's light atoms that it engages. A small imaginary one counts as real, and any under 50 cm⁻¹ is raised to that. Estimated vibrations come from a rule of ours, which turns a gas's rigid motions into soft vibrations and is fitted to calculated ones, so their prefactors are only typical ones. On 919 calculated states, most of them outside that fit, it misses the free energy's thermal part by 12% on average (about 13-fold in a rate at 280 °C), and by far more with bulky ligands, so it's shifted to match a like calculated state where there is one. For a bulky precursor that is bonded or reacting on an insulator's layer, that shift instead comes from fits of ours to how tightly its structure is held, made on about 4,000 calculated states. With each face left out in turn, they miss those states' thermal part by 5% on average (about threefold in a rate at 250 °C). They're less sure in the most crowded states, and at a top that is no saddle. On a conductor's layer the same fits are used, and are less sure, since they were made on insulators. They're corrected there by half of their mean miss on the clean face, for that precursor or else for others. Every site is taken to cover 0.2 nm², to match the calculated one, to ignore its neighbours and to trap each molecule that strikes it while it's empty. Desorption follows from that by detailed balance. “At once” marks a constant over kT/h, about 10¹³ s⁻¹, where this theory fails and no spread is given. A reaction's rate is how fast an unreacted site is converted for good, if that were its only reaction. A product can fall back until its by-product leaves, or until a further step uses it up, which is assumed to take a second. Only the time that a site spends unreacted is counted, so a rate can exceed that step's. A layer's group that leaves as a molecule counts as lost only once it's in the gas. An H atom that splits off an arriving molecule on a metal is assumed not to return. The rate includes the wait for a molecule, so it can't exceed the collisions, and methods that all reach that limit may still differ on the barrier. Tunnelling, other conformers and a weakly bound molecule's free gliding are left out, so the spread isn't the whole error. These are single steps on an ideal face, and not rates of growth.", "celsius": [150, 250, 350], "pressures_Pa": {"precursor": 10, "inhibitor": 100, "co-reactant": 100}}, "surfaces": {"TiN(100)": {"is": "bare TiN(100)", "work_function_eV": {"r²SCAN+rVV10": 2.79}}, "Si₃N₄": {"is": "amorphous Si₃N₄ with 4.3 NH₂ and 4.3 NH per nm²", "note": "This is one patch of 1.2 nm² of one glass, whose sites differ from each other and from other patches'. Its top has tetrahedra that share an edge, which may be unusually reactive.", "slab's_band_edges_from_the_vacuum_eV": {"r²SCAN+rVV10": {"highest_filled": -4.53, "lowest_empty": -0.76}, "HSE06-D3(BJ)": {"highest_filled": -5.15, "lowest_empty": -0.75}}}}, "precursor_on_the_clean_surfaces": {"Si₃N₄": {"cell": "1.16 nm², 105 atoms before the gas, 1×1 k-points and 510 eV", "whole_molecule": {"held_by": "no bond or hydrogen bond, going by distances", "shortest_distances_Å": {"its Ru to the face's H": 2.95}, "bader_charge_of_the_bound_molecule_e": 0.0, "binding_energy_eV": {"r²SCAN+rVV10": -0.82, "rev-vdW-DF2": -0.7, "optB88-vdW": -0.9, "HSE06-D3(BJ)": -0.89, "ωB97M-V": -0.9, "spread": "0.20 eV (24%)"}, "vibrations": "calculated", "desorption": {"log10_prefactor_per_second_at_250_C": 16.5, "log10_rate_constant_per_second": {"r²SCAN+rVV10": [8.2, 9.8, 10.9], "rev-vdW-DF2": [9.6, 10.9, 11.8], "optB88-vdW": [7.2, 9.0, 10.2], "HSE06-D3(BJ)": [7.3, 9.1, 10.2], "ωB97M-V": [7.2, 9.0, 10.2], "spread": [2.4, 1.9, 1.6]}}}, "fastest_reaction_by_r²SCAN+rVV10_at_250_C": {"equation": "N–H* + RuCp₂ → N–Ru(C₅H₅)* + CpH", "sort": "exchange of its C₅H₅ with the face's N–H", "lengths_at_its_top_Å": {"N–H, parting": 1.48, "H–C, forming": 1.27, "Ru–N, forming": 2.16}, "reaction_energy_with_the_by_product_in_the_gas_eV": {"r²SCAN+rVV10": 1.96, "rev-vdW-DF2": 1.85, "optB88-vdW": 1.65, "HSE06-D3(BJ)": 1.93, "ωB97M-V": 2.05, "spread": "0.40 eV (20%)"}, "desorption_barrier_of_the_by_product_eV": {"r²SCAN+rVV10": 0.98, "rev-vdW-DF2": 0.87, "optB88-vdW": 0.92, "HSE06-D3(BJ)": 0.82, "ωB97M-V": 0.84, "spread": "0.16 eV (16%)"}, "vibrations": "calculated", "log10_prefactor_per_second_at_250_C": 12.0}}}, "inhibitor_on_the_clean_surfaces": {"TiN(100)": {"cell": "1.16 nm², 104 atoms before the gas, 3×3 k-points and 510 eV", "whole_molecule": {"held_by": "1 bond between its N and the face's Ti", "shortest_distances_Å": {"its N to the face's Ti": 2.37}, "bader_charge_of_the_bound_molecule_e": -0.05, "binding_energy_eV": {"r²SCAN+rVV10": -1.35, "rev-vdW-DF2": -1.16, "optB88-vdW": -1.31, "spread": "0.19 eV (14%)"}, "vibrations": "calculated", "desorption": {"log10_prefactor_per_second_at_250_C": 17.6, "log10_rate_constant_per_second": {"r²SCAN+rVV10": [2.8, 5.7, 7.6], "rev-vdW-DF2": [5.0, 7.5, 9.1], "optB88-vdW": [3.2, 6.0, 7.9], "spread": [2.2, 1.8, 1.5]}}}, "fastest_reaction_by_r²SCAN+rVV10_at_250_C": {"equation": "aniline → NHPh* + H*, by N–H scission, with the H going to the face's N", "doubts": ["Some of these results are doubtful; see the notes after them."], "sort": "scission of its N–H bond at the face's N", "lengths_at_its_top_Å": {"N–H, parting": 1.37, "H–N, forming": 1.25}, "bader_charge_of_the_gas's_atoms_at_its_end_e": -0.31, "vibrations": "calculated and estimated", "log10_prefactor_per_second_at_250_C": 12.7, "notes_on_the_results": {"doubts": ["By r²SCAN+rVV10 at 250 °C its H could return within a second, so its rate holds only if that H is carried off."]}}, "other_reactions": [{"equation": "aniline → C₆H₆N* + H*, by C–H scission, on the face's metal atoms", "doubts": ["Some of these results are doubtful; see the notes after them."], "notes_on_the_results": {"doubts": ["Its reaction energy is that of a lower form of the product, to which no way was calculated."]}}, {"equation": "aniline → C₆H₆N* + H*, by C–H scission, with the H going to the face's N", "notes_on_the_results": {"doubts": ["At 250 °C its product mostly falls back."]}}]}, "Si₃N₄": {"cell": "1.16 nm², 105 atoms before the gas, 1×1 k-points and 510 eV", "whole_molecule": {"held_by": "1 hydrogen bond between its H and the face's N", "shortest_distances_Å": {"its H to the face's N": 2.11}, "bader_charge_of_the_bound_molecule_e": -0.02, "binding_energy_eV": {"r²SCAN+rVV10": -0.89, "rev-vdW-DF2": -0.82, "optB88-vdW": -0.97, "HSE06-D3(BJ)": -0.98, "ωB97M-V": -0.91, "spread": "0.16 eV (18%)"}, "vibrations": "calculated", "desorption": {"log10_prefactor_per_second_at_250_C": 17.1, "log10_rate_constant_per_second": {"r²SCAN+rVV10": [7.8, 9.6, 10.8], "rev-vdW-DF2": [8.7, 10.3, 11.4], "optB88-vdW": [6.8, 8.8, 10.1], "HSE06-D3(BJ)": [6.8, 8.8, 10.1], "ωB97M-V": [7.6, 9.4, 10.7], "spread": [1.9, 1.5, 1.3]}}}, "fastest_reaction_by_r²SCAN+rVV10_at_250_C": {"equation": "aniline → NHPh* + H*, by N–H scission, opening one of the face's Si–N bonds", "sort": "scission of its N–H bond", "lengths_at_its_top_Å": {"N–H, parting": 1.36, "N–Si, parting": 1.89, "H–N, forming": 1.26, "N–Si, forming": 2.05}, "bader_charge_of_the_gas's_atoms_at_its_end_e": -0.46, "vibrations": "calculated", "log10_prefactor_per_second_at_250_C": 11.9}, "other_reactions": [{"equation": "NH₂* + aniline → NHPh* + NH₃", "r²SCAN+rVV10": {"reaction_energy_with_the_by_product_in_the_gas_eV": -0.27}}]}}, "inhibitor_layers": {"TiN(100)": {"form": "a layer of C₆H₆N from aniline, held by N–Ti bonds (aniline → C₆H₆N* + ½ H₂)", "doubts": ["Some of these results are doubtful; see the notes after them."], "molecules_in_the_cell": 8, "height_Å": 6.5, "bonds_to_the_face": {"N–Ti": {"for_each_molecule": 1.0, "mean_Å": 1.97}}, "share_of_the_face_hidden_from_above": 0.92, "widest_opening_from_above_Å": 0.9, "widest_opening_with_one_missing_Å": 2.0, "energy_of_adding_the_first_eV": {"r²SCAN+rVV10": -1.27, "rev-vdW-DF2": -0.99, "optB88-vdW": -1.19, "spread": "0.28 eV (22%)"}, "loss_by_H₂": {"equation": "C₆H₆N* + H₂ → aniline + H*", "note": "In r²SCAN+rVV10 its top is crossed far faster than this, and the rate is set by the escape of what leaves.", "reaction_energy_with_the_by_product_adsorbed_eV": {"r²SCAN+rVV10": -0.02, "rev-vdW-DF2": 0.06, "optB88-vdW": 0.09, "spread": "0.11 eV"}, "reaction_energy_with_the_by_product_in_the_gas_eV": {"r²SCAN+rVV10": 1.66, "rev-vdW-DF2": 1.6, "optB88-vdW": 1.86, "spread": "0.26 eV (16%)"}, "vibrations": "calculated", "log10_rate_per_molecule_per_second": {"r²SCAN+rVV10": [-11.3, -7.4, -4.8], "rev-vdW-DF2": [-10.7, -6.9], "optB88-vdW": [-13.8, -9.4, -6.5]}}, "notes_on_the_results": {"doubts": ["The program warned of the cell with 4 molecules (density in vacuum).", "The program warned of the cell with 5 molecules (density in vacuum).", "The program warned of the cell with 6 molecules (density in vacuum).", "The program warned of the cell with 7 molecules (density in vacuum).", "The program warned of the cell with 8 molecules (density in vacuum).", "The program warned of the cell with 9 molecules (density in vacuum).", "The program warned of the layer with a hole (density in vacuum)."]}}, "Si₃N₄": {"no_layer": "No layer was built, since by r²SCAN+rVV10 the whole molecule leaves within a second even at 100 °C, and no reaction that was found would leave a lasting product within an hour at 1 kPa and up to 400 °C."}}, "precursor_on_a_full_layer": {"TiN(100)": {"cell": "1.78 nm², with 264 atoms in the slab and its layer, 2×2 k-points and a cutoff of 510 eV", "not_searched": ["The clean face's reaction RuCp₂ → Ru(C₅H₅)* + C₅H₅* wasn't searched here."], "whole_molecule": {"held_by": "no bond or hydrogen bond, going by distances", "shortest_distances_Å": {"its Ru to an inhibitor's H": 3.14}, "bader_charge_of_the_bound_molecule_e": 0.01, "binding_energy_eV": {"r²SCAN+rVV10": -0.56, "rev-vdW-DF2": -0.48, "optB88-vdW": -0.66, "spread": "0.18 eV (32%)"}, "vibrations": "estimated", "desorption": {"log10_prefactor_per_second_at_250_C": 16.3, "log10_rate_constant_per_second": {"r²SCAN+rVV10": [10.9, 12.0, 12.6], "rev-vdW-DF2": [11.9, 12.8, "at once"], "optB88-vdW": [9.7, 11.0, 11.9], "spread": [2.2, 1.8, null]}}}}}, "precursor_on_a_layer_with_one_molecule_missing": {"TiN(100)": {"cell": "1.78 nm², with 251 atoms in the slab and its layer, 2×2 k-points and a cutoff of 510 eV", "not_searched": ["The clean face's reaction RuCp₂ → Ru(C₅H₅)* + C₅H₅* wasn't searched here."], "whole_molecule": {"held_by": "no bond or hydrogen bond, going by distances", "shortest_distances_Å": {"its C to the face's Ti": 2.9}, "height_of_its_Ru_above_the_undisturbed_layer's_highest_heavy_atom_Å": -1.2, "bader_charge_of_the_bound_molecule_e": 0.0, "binding_energy_eV": {"r²SCAN+rVV10": -1.36, "rev-vdW-DF2": -1.14, "optB88-vdW": -1.5, "spread": "0.36 eV (26%)"}, "vibrations": "estimated", "desorption": {"log10_prefactor_per_second_at_250_C": 16.3, "log10_rate_constant_per_second": {"r²SCAN+rVV10": [1.5, 4.3, 6.2], "rev-vdW-DF2": [4.0, 6.4, 8.0], "optB88-vdW": [-0.3, 2.9, 5.0], "spread": [4.3, 3.0]}}}, "fastest_reaction_by_r²SCAN+rVV10_at_250_C": {"equation": "RuCp₂ → C₁₀H₉Ru* + H*, by C–H scission, with the H going to an inhibitor's N", "doubts": ["Some of these results are doubtful; see the notes after them."], "sort": "scission of one of its C–H bonds at an inhibitor's N", "lengths_at_its_top_Å": {"C–H, parting": 1.5}, "reaction_energy_eV": {"r²SCAN+rVV10": -0.21, "rev-vdW-DF2": -0.05, "optB88-vdW": -0.38, "spread": "0.33 eV (157%)"}, "vibrations": "estimated", "log10_prefactor_per_second_at_250_C": 11.0, "notes_on_the_results": {"doubts": ["By r²SCAN+rVV10 at 250 °C its product mostly falls back, so its rate rests on the assumed further step, and would be higher if that is quicker.", "Its saddle wasn't followed down to the reactants and the products."]}}, "other_reactions": [{"equation": "RuCp₂ → C₁₀H₉Ru* + H*, by C–H scission, with the H going to the face's N", "r²SCAN+rVV10": {"reaction_energy_eV": 0.96}, "notes_on_the_results": {"doubts": ["At 250 °C its product mostly falls back."]}}]}}, "comparison": {"about": "These are calculated steps on ideal slabs, and no forecast of whether or where a film grows, even where the methods agree. A rule that we built on such steps called 22 of 50 published cases of selective deposition rightly (44%), where always saying “no selectivity” gets 25. What follows comes from the same states as the rates above. The precursor's uptake is how often an empty site gains it for at least a second. Where the bound molecule stays that long, every collision is assumed to count, less any that a calculated saddle before that state turns back. Otherwise it's the collisions times the chance of its likeliest reaction that leaves its central atom there. It has a range where a product can fall back or carry that atom off, or where the whole molecule, if it ignored its neighbours, would fill most sites but leaves within a second, as the further step that uses that state up takes a second or no time. Where r²SCAN+rVV10 has a by-product leave within that second, its calculated exit is the further step, and gives no range. By our own criterion the inhibitor stays where a lone molecule takes the layer's form within 100 s at 100 Pa, and then can't return to the gas within a second. A form that loses an H to a metal, or an acidic one to a bare metallic nitride's N or a metal's adsorbed O (whose hop to the metal is assumed), stays instead unless it's over 0.2 eV uphill in free energy, with that H adsorbed or gone as H₂ at 0.1 Pa, and always where we lack the H's energy. The layer is then taken to be complete, unless heat removes one of its molecules, or takes one over the top of a scission on a metal (other than a β hydrogen's), within a second, which may only thin it, and the precursor then has no rate. Nor has it where a form that wouldn't last crosses such a top, or loses one of two fragments other than H, sooner than it returns to the gas. Otherwise, where no form stays the surface is taken to be clean, though a few molecules may still break there, and where only another form does, whose layer wasn't calculated, the precursor has no rate. A layer is full by our own cut-off on what a further molecule gains, and a missing molecule's site is as it was before the inhibitor came. Further bonds, cross-links and reactions of a molecule's leftover ligands are left out, and only a few sorts of loss were searched. A form that has given off a by-product is assumed not to return, though on a hydroxylated oxide it might, by taking a neighbouring OH's proton.", "the_inhibitor's_fate": {"TiN(100)": {"note": "These leave out its decomposition, which has no calculated rate.", "r²SCAN+rVV10": ["stays unless it decomposes", "stays unless it decomposes", "stays unless it decomposes"], "rev-vdW-DF2": ["stays unless it decomposes", "stays unless it decomposes", "stays unless it decomposes"], "optB88-vdW": ["stays unless it decomposes", "stays unless it decomposes", "stays unless it decomposes"]}, "Si₃N₄": {"r²SCAN+rVV10": ["reacts too slowly to stay", "reacts too slowly to stay", "reacts too slowly to stay"], "rev-vdW-DF2": ["reacts too slowly to stay", "reacts too slowly to stay", "reacts too slowly to stay"], "optB88-vdW": ["reacts too slowly to stay", "reacts too slowly to stay", "reacts too slowly to stay"], "HSE06-D3(BJ)": ["reacts too slowly to stay", "reacts too slowly to stay", "reacts too slowly to stay"], "ωB97M-V": ["reacts too slowly to stay", "reacts too slowly to stay", "reacts too slowly to stay"]}}, "log10_of_the_precursor's_uptake_on_TiN(100)_over_that_on_Si₃N₄": {"without the inhibitor": {"r²SCAN+rVV10": ["13.5 to 19.5", "11.1 to 16.0", "9.5 to 13.6"], "rev-vdW-DF2": ["12.0 to 16.9", "9.9 to 13.9", "8.4 to 11.8"], "optB88-vdW": ["10.8 to 15.2", "9.0 to 12.5", "7.7 to 10.7"], "spread": [4.3, 2.9]}}, "at_250_C": {"the inhibitor": "By r²SCAN+rVV10, on TiN(100) the inhibitor stays unless it decomposes, and on Si₃N₄ it reacts too slowly to stay. On TiN(100) the layer's form lasts only if the H that it loses is carried off. On TiN(100) no rate is given for the layer's loss by heat.", "without the inhibitor": "By r²SCAN+rVV10, on TiN(100) the precursor is taken up by reacting (RuCp₂ → C₁₀H₉Ru* + H*, by C–H scission, on the face's metal atoms), at about 10^-6 s⁻¹, or at about 10^-1 s⁻¹ if the product of another path (RuCp₂ → C₁₀H₉Ru* + H*, by C–H scission, with the H going to the face's N), which can fall back, is used up at once. On TiN(100) that holds only if the H that it loses doesn't return. On Si₃N₄ the precursor is taken up by reacting (N–H* + RuCp₂ → N–Ru(C₅H₅)* + CpH), at under 10^-10 s⁻¹. Its calculated uptake is at least tenfold faster on TiN(100) by all 3 methods."}}, "run_times": {"about": "Measured hours of all the calculations that this pair draws on, most of which other records share. A card is a GPU.", "programs": ["dft", "dft", "PET-MAD-S 1.6.0", "simple-dftd3 1.7"], "r²SCAN+rVV10": {"core_hours": 1173.58, "card_hours": 0.4}, "rev-vdW-DF2": {"core_hours": 164.02}, "optB88-vdW": {"core_hours": 173.36}, "HSE06-D3(BJ)": {"core_hours": 0.25, "card_hours": 0.1}, "ωB97M-V": {"core_hours": 0.68, "card_hours": 0.18}, "searches, and other runs": {"core_hours": 747.75, "card_hours": 0.23}}}